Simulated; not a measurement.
{"formula": "IrPtZn2", "space_group": "P4/mmm", "property": "Bader charges", "method": {"name": "r²SCAN, with Bader's analysis of the density", "program": "our DFT code", "known_error": "In our tests on over 100 crystals, our DFT code's and VASP's mean charges of an element differed by 0.01 e in the median, and by about 0.3 e at most, in perchlorates, where our DFT code's match a calculation with all the electrons."}, "notes": ["A Bader charge is not an oxidation state: in a salt it's usually smaller, and in an alloy it also counts how the atoms share the space.", "Our own script averages the atoms' charges, and gives any maximum of the density on a bond between two like atoms of a non-metal or metalloid to those atoms.", "Electrons between the atoms, as in an electride, count as an atom's unless the density has a maximum there.", "The values leave out spin–orbit coupling."], "values": {"mean_charges_e": {"Ir": -0.64, "Pt": -0.66, "Zn": 0.65}, "mean_basin_volumes_Å3": {"Ir": 18.0, "Pt": 17.8, "Zn": 9.7}}, "structure": {"cell": {"a": 4.208, "c": 3.111}, "sites": [["Ir", "1a", 0, 0, 0], ["Pt", "1c", 0.5, 0.5, 0], ["Zn", "2e", 0, 0.5, 0.5]], "relaxed_in": "r²SCAN", "starting_structure": "a calculated one from the Alexandria database"}, "ground_state": {"method": "r²SCAN", "program": "our DFT code", "energy_above_hull_meV_per_atom": 14, "magnetic_order": "none"}, "run_times": {"this_property": ["Our DFT code, r²SCAN single point with Bader charges (4 atoms, 3,630 k-points): 22 s on 4 vCPUs (AMD EPYC)."]}}